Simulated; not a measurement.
{"formula": "Ca8H2As4O", "space_group": "I4/mmm", "property": "refractive index and optical absorption", "method": {"name": "r²SCAN by independent particles, moved to HSE06's gap, without excitons, local fields, phonons or spin–orbit coupling", "program": "dft", "known_error": "In our tests on 54 crystals with direct gaps over 1.2 eV, it missed the refractive index measured below the gap by 3% on average, while Abbe numbers were about a quarter too high, and absorption near the edge was often only half the measured."}, "notes": ["The onsets share the error of HSE06's gap. In our tests on 150 semiconductors to which it gave 1 to 4 eV, HSE06 missed the measured gap by 0.3 eV on average, and was up to about 1 eV too narrow in ionic ones.", "Coordinates of k are in the reciprocal axes of the conventional cell.", "The remaining notes are on the crystal's structure and ground state.", "The gap in r²SCAN is typically 20 to 30% too narrow, by our tests."], "caution": "Some of these results are doubtful; see the notes after them.", "structure": {"cell": {"a": 4.474, "c": 31.896}, "sites": [["Ca", "4c", 0, 0.5, 0], ["Ca", "4d", 0, 0.5, 0.25], ["Ca", "4e", 0, 0, 0.0842], ["Ca", "4e", 0, 0, 0.3417], ["H", "4e", 0, 0, 0.2724], ["As", "4e", 0, 0, 0.1789], ["As", "4e", 0, 0, 0.4336], ["O", "2a", 0, 0, 0]], "relaxed_in": "r²SCAN", "starting_structure": "a calculated one, made by putting other elements into a structure from the Materials Project or the Crystallography Open Database and relaxing it with the learned potential PET-OMat"}, "values": {"refractive_index_at_long_wavelengths": 2.66, "electronic_permittivity": 7.09, "refractive_index_at_589_nm": 3.08, "refractive_index_at_589_nm_by_polarisation": {"across c": 3.14, "along c": 2.95}, "birefringence_at_long_wavelengths": 0.038, "birefringence_at_589_nm": 0.196, "abbe_number": null, "onset_of_direct_absorption_at_1_per_μm_eV": 2.2, "onset_above_band_gap_eV": 0.33, "onset_of_direct_absorption_at_10_per_μm_eV": 2.86, "direct_absorption_at_589_nm_per_μm": 0.021, "efficiency_of_an_ideal_solar_cell_0.5_μm_thick_by_direct_absorption_percent": 15.3}, "ground_state": {"method": "r²SCAN", "program": "dft", "energy_above_hull_meV_per_atom": 16, "magnetic_order": "none"}, "notes_on_the_results": {"notes": ["Every transition is moved up by 0.33 eV, which makes the least direct gap 1.88 eV, as in HSE06. That is also its band gap, to within 0.02 eV.", "The transition across r²SCAN's least direct gap, at the zone-boundary point k = (0, 0, 1), is forbidden or nearly so: its Kane energy 2|p|²/m is under 0.01 eV. The first transition at that point whose mean Kane energy is 1 eV or more lies 0.32 eV higher.", "Direct absorption that is under 1 per μm, but can still matter in a thick piece, begins at the least direct gap of 1.88 eV.", "Some polarisation reaches 1 per μm at 2.19 eV, and at 2.60 eV all of them do, a spread of 0.41 eV. By axis, it is first reached at 2.19 eV across c and 2.60 eV along c.", "Up to 9 eV, the mean ε₂, smoothed by 0.1 eV, has a peak of 13 at 3.8 eV.", "Light of 589 nm lies above the direct gap, so the index there is the real part of a complex one, which we haven't tested and which can change fast with the wavelength. The mean index rises by 0.3397 from 656 to 486 nm, for an Abbe number of 6.1, which doesn't count, since the crystal absorbs at or near those wavelengths.", "Sunlight (AM1.5G) offers 17.9 mA/cm² above the band gap of 1.86 eV, of which a film 500 nm thick on a mirror, with no reflection at its front, absorbs 10.7. With only the radiative loss of a perfect absorber with that gap, a film's efficiency would be 15.3%."]}, "run_times": {"this_property": ["HSE06 single point with band energies (15 atoms, 25 k-points, bands at 4 k-points): 15 s on 16 vCPUs (Intel Xeon).", "r²SCAN single point with independent-particle optics (15 atoms, 49 k-points, 175 bands, k·p interpolation between the k-points): 60 s on 4 vCPUs (AMD EPYC).", "r²SCAN single point with independent-particle optics (15 atoms, 49 k-points, 1 k-point for the optics, 65 empty bands): 16 s on 4 vCPUs (AMD EPYC).", "Together these used 9.1 vCPU-minutes."]}}